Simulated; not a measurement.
{"formula": "Sb2Te3", "space_group": "P-3m1", "property": "refractive index and optical absorption", "method": {"name": "r²SCAN with spin–orbit coupling, by independent particles, with the shift that would give HSE06's gap without the coupling, and without excitons, local fields or phonons", "program": "dft"}, "notes": ["Optical spectrum by independent particles, in the DFT code with r²SCAN and spin–orbit coupling, on the structure that r²SCAN+rVV10 relaxed, without excitons, local fields or phonons. Each transition is smeared by 0.1 eV, which limits how well an onset is placed.", "The remaining notes are on the crystal's structure and ground state.", "Without spin–orbit coupling, a narrow gap in r²SCAN+rVV10 of a compound of Sb, Te, Hg or Tl can be too wide as well as too narrow.", "With spin–orbit coupling a gap in r²SCAN+rVV10 is usually too narrow, so it needn't be nearer the real one than the gap without."], "caution": "Some of these results are doubtful; see the notes after them.", "values": {"refractive_index_at_589_nm": null, "onset_of_direct_absorption_at_1_per_μm_eV": null}, "structure": {"cell": {"a": 4.267, "c": 10.584}, "sites": [["Sb", "2d", "1/3", "2/3", 0.1876], ["Te", "1a", 0, 0, 0], ["Te", "2d", "1/3", "2/3", 0.6514]], "relaxed_in": "r²SCAN+rVV10", "starting_structure": "a calculated one from the Open Quantum Materials Database"}, "ground_state": {"method": "r²SCAN+rVV10", "program": "dft", "energy_above_hull_meV_per_atom": 0, "magnetic_order": "none"}, "notes_on_the_results": {"notes": ["Since the unshifted direct gap with the coupling is so narrow, none of the figures in these notes is given as a value.", "Every transition is moved up by 0.13 eV, which without the coupling would make the least direct gap 0.56 eV, as in HSE06. The coupling narrows r²SCAN's least direct gap by 0.40 eV, to 0.03 eV, which the shift makes 0.16 eV. The band gap is taken as 0.16 eV too, since the change in r²SCAN's would leave the one in HSE06 at 0.22 eV, above that direct gap.", "Averaged over polarisations, absorption reaches 1 per μm (10⁴ cm⁻¹) at 0.16 eV, which is at the band gap of 0.16 eV, and 10 per μm at 1.00 eV. At 589 nm (2.10 eV) it is 96 per μm.", "Some polarisation reaches 1 per μm at 0.16 eV, and at 0.55 eV all of them do, a spread of 0.39 eV. By axis, it is first reached at 0.16 eV across c and 0.55 eV along c. In between, the strongest absorption falls back to 1.5 per μm, at 0.36 eV.", "Up to 7 eV, the mean ε₂ has a peak of 53 at 1.8 eV.", "With the ions held, the mean permittivity is 62.90 in the static limit, for a long-wave index of 7.93 and a birefringence of 3.192. At 589 nm the mean refractive index is 5.39 (4.41 across c and 7.13 along c), with a birefringence of 2.717. That photon's energy lies above the direct gap, so the index there is the real part of a complex one, and can change fast with the wavelength. The mean index doesn't rise from 656 nm to 486, where it is 5.91 and 3.66, so it has no Abbe number.", "Sunlight (AM1.5G) offers 69.0 mA/cm² above the band gap of 0.16 eV, of which a film 500 nm thick on a mirror, with no reflection at its front, absorbs 67.9. With only the radiative loss of a perfect absorber with that gap, the film's efficiency would be 0.7%.", "Without the coupling, by the same functional and shift, absorption would reach 1 per μm at 0.69 eV, which is 0.13 eV above its band gap of 0.56 eV; at 589 nm the absorption would be 91 per μm and the index 5.58; the film's efficiency would be 16.4%.", "Local fields would lower the index and the absorption most for light polarised perpendicular to its layers. The shift exceeds the unshifted direct gap with the coupling, so the strength of the absorption near the edge is uncertain. With the coupling the unshifted direct gap is under 0.15 eV. In this sum one k-point at so narrow a gap stands for its whole cell of the mesh, or is missed, so the absorption near the edge and the permittivity can be out several times over."], "on_the_method": {"known_error": "Our tests don't cover a spectrum that fails its checks."}}, "run_times": {"this_property": ["r²SCAN single point, 2 runs (5 atoms): 3 s (81 k-points) and 4 s (243 k-points) on 4 vCPUs (AMD EPYC).", "r²SCAN single point with band energies, 4 runs (5 atoms, 144 k-points): from 7 s (bands at 26 k-points) to 12 s (bands at 122 k-points) on 4 vCPUs (AMD EPYC), summing to 36 s.", "HSE06 single point with band energies (5 atoms, 144 k-points, bands at 7 k-points): 23 s on 16 vCPUs (AMD EPYC).", "r²SCAN+SOC single point with band energies (5 atoms, 144 k-points, with a search for the band edges over many further k-points): 7 s on 16 vCPUs (AMD EPYC).", "r²SCAN+SOC ground state and band symmetries (5 atoms, 144 k-points): 18 s on 16 vCPUs (AMD EPYC).", "r²SCAN+SOC single point with independent-particle optics (5 atoms, 144 k-points, 9,216-point k-mesh for the optics, 60 empty bands): 23 min on 16 vCPUs (Intel Xeon).", "r²SCAN single point with independent-particle optics (5 atoms, 144 k-points, 9,216-point k-mesh for the optics, 30 empty bands): 76 s on 16 vCPUs (AMD EPYC).", "r²SCAN single point with independent-particle optics (5 atoms, 243 k-points, 30 empty bands): 3.6 min on 4 vCPUs (AMD EPYC).", "Together these used 6.9 vCPU-hours."]}}